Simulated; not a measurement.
{"formula": "RuInSn", "space_group": "P4/nmm", "property": "Mössbauer parameters", "of": {"nucleus": "119Sn"}, "method": {"name": "r²SCAN", "program": "dft", "known_error": "In our tests its isomer shifts missed 27 measured ones by 0.12 mm/s on average, and its splittings were typically a quarter off, and too large for tin(II)."}, "notes": ["The parameters are for atoms at rest. Velocities are for the γ ray of 23.87 keV. The splitting has the sign of eQVzz, for the excited level's tabulated quadrupole moment Q of −132 mb (Stone, IAEA, INDC(NDS)-0833, 2021).", "The isomer shift is against CaSnO₃ or SnO₂, from the density at the nucleus by a straight line that is fitted to the measured shifts of 27 sites. How well it ranks similar crystals hasn't been tested.", "Spin–orbit coupling is left out, which can move the gradients at and beside In and Sn. In our tests it moved some heavy elements' by next to nothing, and Bi's in Bi₂Se₃ by over half."], "values": {"sites": {"Sn": {"isomer_shift_mm_per_s": 1.7, "quadrupole_splitting_mm_per_s": 0.69, "Vzz_1e21_V_per_m2": -8.29, "asymmetry": 0, "Vzz_axis": "along c (towards a neighbouring In)"}}}, "structure": {"origin_choice": 2, "cell": {"a": 4.474, "c": 6.12}, "sites": [["Ru", "2a", 0.75, 0.25, 0], ["In", "2c", 0.25, 0.25, 0.2755], ["Sn", "2c", 0.25, 0.25, 0.7452]], "relaxed_in": "r²SCAN", "starting_structure": "a calculated one from the Alexandria database"}, "ground_state": {"method": "r²SCAN", "program": "dft", "energy_above_hull_meV_per_atom": 36, "magnetic_order": "none"}, "notes_on_the_results": {"notes": ["By Löwdin's projections, Sn's valence shell holds 1.25 s and 2.57 p electrons, of which the p orbital along the axis of Vzz holds 0.92 electrons, and the two across it 0.82 each on average. These counts move charge from anions to cations, so they compare only between sites with like neighbours, and to about 0.03 electron. In our tests an imbalance of under 0.2 electron followed the gradient poorly. In a few test crystals an s electron was worth about +3.6 mm/s of shift, and a p electron −0.4."]}, "run_times": {"this_property": ["r²SCAN single point with electric field gradients (6 atoms, 3,042 k-points): 10 s on 16 vCPUs (AMD EPYC).", "r²SCAN single point with electric field gradients (6 atoms, 1,536 k-points): 20 s on 4 vCPUs (AMD EPYC).", "r²SCAN single point (6 atoms, 720 k-points): 18 s on 4 vCPUs (AMD EPYC).", "Together these used 5.2 vCPU-minutes."]}}